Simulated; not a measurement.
{"material": "amorphous SiO₂/largely crystalline HfO₂ with an oxide layer of 75% Y and 25% Mo", "family": "dipole layers between amorphous silica and largely crystalline hafnia", "design": {"dopant": "Y", "codopant": "Mo", "share": 25}, "added_cations_1e14_per_cm2": {"Mo": 1.81, "Y": 5.44}, "method": "Learned potentials made this structure. NEP89 quenched the two films, and PET-MAD relaxed them, and then, with every mass set to 25 u, melted the middle of the stack at 5000 K, held it at 3200 K for 4.5 ps, cooled it to 1400 K in 9 ps and then to 100 K, and relaxed it. r²SCAN at 500 eV (PAW, Γ point, dipole correction) then relaxed it for up to 12 steps, towards 0.12 eV/Å. Atoms tagged 0 stayed where the potentials put them, and those tagged 2 moved as one body. The undoped stacks' and crystalline oxides' values were calculated beforehand in the DFT code, with the same PAW files. A threshold shift is the vacuum step of a blank, which is the same stack with a layer of HfO₂, less this stack's.", "check_against_measurements": "This method missed its check: for six elements, differences between mean shifts were 0.32 V off, where 0.25 was allowed and predicting no change gives 0.44. That supports a large change's direction, and not its size. The other quantities are unchecked. No measured shift was compared for Mo. Measured with Y alone, in other stacks: −0.14 V for 0.1 nm of its oxide, and −0.22 V for 0.7 nm (Zheng et al., IEEE Transactions on Electron Devices, 2022).", "limits": "There is no silicon channel, gate metal or fixed charge, and the layer was put at the interface by hand. The potentials have no explicit long-range electrostatics. PET-MAD's energies favour large dipoles more than r²SCAN's do, so it probably exaggerates differences between layers. The slab's free faces can set its gap. The melt's height is fixed by an assumed volume for each oxide, which the added thickness mostly repeats.", "note": "This is one small glass. Its step scatters from glass to glass by 0.6 to 1.2 V, depending on the layer, so only the mean of many is a prediction. A state's shares are as the DFT code divides it among the atoms, and another division would give other shares.", "zero_of_the_shifts": "The blank only adds HfO₂ to HfO₂, which should shift nothing, yet its vacuum step lies 0.26 ± 0.05 V from that of the stack with no layer, for an unknown cause. So the zero of these shifts is unsure by about that much, and those from the blank were mostly more negative than the measured ones.", "threshold_shift_of_all_cells_V": {"mean": -0.419, "standard_error": 0.08, "cells": 128, "mean_from_the_stack_with_no_layer": -0.154}, "r2SCAN": {"vacuum_step_hafnia_less_silica_eV": 0.075, "slab_gap_eV": 1.8, "highest_filled_state_shares": {"Si": 0.0, "O": 0.96, "Hf": 0.04, "Y": 0.0, "Mo": 0.0}, "lowest_empty_state_shares": {"Si": 0.0, "O": 0.41, "Hf": 0.04, "Y": 0.02, "Mo": 0.53}, "threshold_shift_V": -1.87, "largest_force_left_eV_per_angstrom": 0.168, "dopants": {"Mo": {"effective_coordination_number": 4.06, "oxygen_bond_angstrom": 1.789, "share_of_its_oxygens_on_Si": 0.0, "share_of_its_oxygens_on_Hf": 0.38}, "Y": {"effective_coordination_number": 4.98, "oxygen_bond_angstrom": 2.245, "share_of_its_oxygens_on_Si": 0.28, "share_of_its_oxygens_on_Hf": 0.56}}, "Si_O_Si_bridges": 45, "oxygens_on_one_Si": 6, "O_O_bonds": 0}, "structure_from_the_learned_potentials": {"cell_angstrom": [10.5, 10.5, 30.0], "elements": "Si O O Si O O Si O O O O O O O O O O O Si Si O Si O O O O Si Si O O Si O O Si Si O Si O Si Si O O O O Si Si O O O O O O O Si Si O O O Si Si Si O O Si O O O Si O O O Si O O O O Hf O O O O Hf O O O O Hf O O O O O O Hf O Hf O O Hf O O O O Hf Hf Hf Hf Hf O Hf Hf Hf Hf O Hf Hf Hf O Hf O O O O Hf O Hf O O O O O O O O O O Hf O O Hf O Hf O O Y O O Mo Y O O O O O O O Y Y O Mo Y O O O Y O O", "tags": "00100110100011011001000010011011101100100111100001101101110010010111010111121121111211222212122221221222112121112122112211122111221212221122211211111111111111111111111", "positions_angstrom": [[9.808, 4.388, 6.296], [6.827, 3.411, 8.089], [7.069, 7.179, 13.994], [0.954, 9.727, 6.743], [6.502, 7.398, 5.747], [4.881, 6.667, 10.167], [2.996, 4.497, 9.435], [2.878, 5.903, 8.652], [8.628, 7.544, 10.09], [0.759, 0.532, 5.757], [5.803, 4.938, 6.299], [9.678, 7.114, 7.751], [5.222, 5.655, 12.566], [4.358, 1.133, 11.785], [9.866, 4.404, 7.91], [2.986, 8.317, 9.512], [7.723, 4.832, 12.962], [4.779, 7.23, 7.584], [6.358, 0.833, 6.731], [8.691, 0.442, 11.503], [8.28, 4.0, 5.901], [10.03, 7.358, 6.188], [0.396, 3.266, 5.803], [7.738, 0.859, 7.63], [6.333, 4.157, 10.651], [0.888, 8.255, 6.062], [6.811, 3.658, 6.493], [9.903, 6.967, 10.952], [2.367, 9.873, 11.51], [4.859, 0.7, 7.447], [0.036, 4.238, 9.366], [3.065, 7.279, 11.94], [5.721, 3.092, 13.004], [3.263, 0.778, 7.882], [5.822, 3.278, 9.361], [3.232, 4.802, 11.027], [3.914, 7.117, 8.927], [10.159, 9.804, 7.765], [5.805, 0.757, 11.052], [6.037, 6.415, 6.942], [4.265, 3.652, 8.908], [0.397, 3.647, 12.862], [5.876, 1.705, 9.752], [1.588, 3.797, 9.184], [4.097, 6.104, 11.487], [0.844, 1.93, 6.608], [7.196, 6.24, 8.101], [6.655, 10.052, 5.75], [10.175, 5.834, 5.621], [9.892, 1.32, 12.258], [10.364, 5.598, 10.234], [2.39, 1.992, 7.171], [0.683, 7.966, 10.945], [2.923, 0.834, 11.061], [7.415, 8.677, 6.144], [8.763, 9.652, 12.488], [10.022, 3.058, 10.373], [3.158, 0.893, 9.476], [9.21, 0.554, 8.277], [8.287, 7.394, 8.519], [0.339, 2.579, 11.7], [6.299, 2.237, 5.886], [8.869, 8.301, 5.5], [2.261, 8.345, 10.982], [10.222, 1.77, 7.808], [6.088, 3.967, 15.653], [7.233, 1.13, 11.849], [6.268, 4.374, 12.281], [7.6, 8.695, 7.787], [9.004, 0.366, 9.907], [2.43, 9.941, 7.411], [8.323, 6.25, 13.607], [2.846, 4.85, 18.217], [9.168, 9.438, 15.623], [7.91, 2.423, 19.34], [6.222, 8.977, 24.489], [4.557, 5.377, 19.715], [9.082, 7.86, 17.674], [2.724, 8.98, 24.491], [9.056, 0.123, 17.98], [9.637, 0.115, 20.749], [0.025, 9.216, 17.31], [7.134, 1.595, 16.887], [4.468, 6.574, 22.486], [5.51, 5.164, 17.875], [4.483, 8.576, 14.045], [4.467, 2.576, 24.063], [9.72, 6.538, 24.448], [0.97, 9.299, 22.677], [2.72, 3.725, 24.5], [3.547, 9.258, 16.658], [6.218, 1.283, 24.433], [2.367, 2.421, 19.998], [2.721, 10.414, 22.957], [0.962, 1.328, 22.478], [6.222, 10.414, 22.96], [4.466, 1.324, 22.477], [0.47, 5.408, 18.376], [9.722, 10.418, 22.963], [9.722, 8.982, 24.495], [1.204, 10.302, 16.006], [4.471, 9.297, 22.672], [7.971, 1.327, 22.481], [4.472, 7.83, 24.067], [9.198, 2.138, 17.382], [7.847, 0.454, 19.893], [0.968, 2.576, 24.068], [1.221, 4.173, 19.83], [6.215, 3.725, 24.49], [0.998, 0.87, 20.256], [7.996, 4.206, 20.34], [5.791, 3.155, 17.516], [7.973, 7.83, 24.068], [9.888, 1.81, 15.499], [6.218, 5.165, 22.966], [2.719, 5.166, 22.973], [9.311, 5.918, 17.44], [8.938, 3.988, 16.781], [0.971, 7.832, 24.072], [9.718, 1.286, 24.438], [1.211, 7.42, 16.953], [4.283, 2.252, 16.642], [1.676, 8.88, 13.979], [9.72, 5.168, 22.974], [7.974, 6.576, 22.485], [4.276, 1.397, 20.39], [2.728, 0.08, 20.889], [6.099, 0.419, 20.815], [7.971, 4.05, 22.68], [7.974, 9.299, 22.675], [2.765, 5.073, 20.742], [2.721, 6.537, 24.444], [6.224, 5.037, 20.828], [2.716, 1.283, 24.428], [0.97, 4.052, 22.685], [6.224, 6.535, 24.438], [7.453, 9.887, 16.583], [1.217, 10.182, 18.654], [4.466, 4.048, 22.675], [7.968, 2.579, 24.067], [9.718, 3.727, 24.5], [4.962, 8.882, 18.225], [6.783, 9.734, 18.608], [0.966, 6.579, 22.49], [2.683, 0.864, 17.278], [6.574, 10.474, 14.814], [5.859, 9.66, 11.097], [3.144, 9.388, 14.819], [5.727, 6.112, 15.812], [1.174, 4.742, 15.828], [1.804, 1.917, 11.474], [4.48, 7.323, 19.261], [6.134, 8.244, 16.664], [4.969, 3.065, 19.425], [3.526, 6.292, 15.981], [3.437, 0.62, 14.58], [9.901, 3.858, 14.696], [6.621, 9.11, 13.081], [9.374, 6.789, 12.485], [2.068, 5.821, 16.89], [5.481, 1.939, 14.715], [0.218, 2.391, 18.778], [4.215, 0.235, 18.721], [8.115, 5.424, 18.866], [10.368, 10.428, 14.192], [9.912, 4.475, 20.796], [9.057, 5.91, 15.025]]}, "structure_after_r2SCAN": {"cell_angstrom": [10.5, 10.5, 30.0], "elements": "Si O O Si O O Si O O O O O O O O O O O Si Si O Si O O O O Si Si O O Si O O Si Si O Si O Si Si O O O O Si Si O O O O O O O Si Si O O O Si Si Si O O Si O O O Si O O O Si O O O O Hf O O O O Hf O O O O Hf O O O O O O Hf O Hf O O Hf O O O O Hf Hf Hf Hf Hf O Hf Hf Hf Hf O Hf Hf Hf O Hf O O O O Hf O Hf O O O O O O O O O O Hf O O Hf O Hf O O Y O O Mo Y O O O O O O O Y Y O Mo Y O O O Y O O", "tags": "00100110100011011001000010011011101100100111100001101101110010010111010111121121111211222212122221221222112121112122112211122111221212221122211211111111111111111111111", "positions_angstrom": [[9.808, 4.388, 6.296], [6.827, 3.411, 8.089], [7.008, 7.227, 13.858], [0.954, 9.727, 6.743], [6.502, 7.398, 5.747], [4.867, 6.637, 10.172], [2.989, 4.49, 9.423], [2.878, 5.903, 8.652], [8.618, 7.541, 10.081], [0.759, 0.532, 5.757], [5.803, 4.938, 6.299], [9.678, 7.114, 7.751], [5.168, 5.57, 12.586], [4.302, 1.198, 11.753], [9.866, 4.404, 7.91], [2.991, 8.317, 9.5], [7.72, 4.856, 12.905], [4.779, 7.23, 7.584], [6.358, 0.833, 6.731], [8.617, 0.423, 11.448], [8.28, 4.0, 5.901], [10.03, 7.358, 6.188], [0.396, 3.266, 5.803], [7.738, 0.859, 7.63], [6.323, 4.163, 10.642], [0.888, 8.255, 6.062], [6.811, 3.658, 6.493], [9.909, 6.977, 10.927], [2.389, 9.849, 11.502], [4.859, 0.7, 7.447], [0.036, 4.247, 9.355], [3.031, 7.233, 11.906], [5.85, 2.988, 12.968], [3.263, 0.778, 7.882], [5.818, 3.286, 9.358], [3.215, 4.763, 11.016], [3.914, 7.117, 8.927], [10.159, 9.804, 7.765], [5.72, 0.762, 11.006], [6.037, 6.415, 6.942], [4.265, 3.652, 8.908], [0.398, 3.674, 12.742], [5.855, 1.714, 9.72], [1.582, 3.789, 9.168], [4.074, 6.06, 11.486], [0.844, 1.93, 6.608], [7.196, 6.24, 8.101], [6.655, 10.052, 5.75], [10.175, 5.834, 5.621], [9.772, 1.359, 12.189], [10.378, 5.606, 10.216], [2.39, 1.992, 7.171], [0.676, 7.986, 10.895], [2.885, 0.822, 11.046], [7.415, 8.677, 6.144], [8.693, 9.608, 12.366], [9.974, 3.055, 10.302], [3.146, 0.885, 9.466], [9.21, 0.554, 8.277], [8.287, 7.394, 8.519], [0.277, 2.57, 11.634], [6.299, 2.237, 5.886], [8.869, 8.301, 5.5], [2.259, 8.329, 10.966], [10.222, 1.77, 7.808], [5.789, 4.132, 15.447], [7.153, 1.06, 11.804], [6.265, 4.326, 12.283], [7.6, 8.695, 7.787], [8.977, 0.354, 9.874], [2.43, 9.941, 7.411], [8.273, 6.31, 13.531], [2.502, 4.845, 17.949], [9.084, 9.352, 15.334], [7.532, 2.424, 19.123], [5.846, 8.928, 24.159], [4.151, 5.45, 19.516], [8.629, 7.911, 17.303], [2.348, 8.931, 24.161], [8.752, 0.09, 17.647], [9.294, 0.06, 20.446], [-0.16, 9.19, 17.021], [6.81, 1.938, 16.626], [4.093, 6.526, 22.156], [5.006, 5.32, 17.633], [4.418, 8.373, 14.02], [4.091, 2.528, 23.732], [9.344, 6.49, 24.117], [0.594, 9.25, 22.347], [2.344, 3.676, 24.17], [3.256, 9.152, 16.533], [5.842, 1.235, 24.103], [2.044, 2.361, 19.494], [2.345, 10.365, 22.627], [0.587, 1.28, 22.148], [5.846, 10.366, 22.63], [4.09, 1.275, 22.147], [0.129, 5.395, 18.11], [9.346, 10.37, 22.633], [9.346, 8.933, 24.165], [1.034, 10.346, 15.806], [4.096, 9.248, 22.341], [7.595, 1.279, 22.151], [4.096, 7.782, 23.737], [8.803, 2.112, 17.098], [7.496, 0.484, 19.685], [0.592, 2.528, 23.737], [0.816, 4.13, 19.53], [5.839, 3.676, 24.16], [0.629, 0.861, 19.957], [7.619, 4.253, 20.009], [5.431, 3.362, 17.323], [7.597, 7.782, 23.738], [9.583, 1.769, 15.239], [5.843, 5.116, 22.636], [2.343, 5.117, 22.643], [9.004, 5.922, 17.118], [8.8, 3.989, 16.488], [0.595, 7.784, 23.742], [9.343, 1.237, 24.108], [0.734, 7.343, 16.677], [4.002, 2.34, 16.414], [1.582, 8.802, 13.854], [9.345, 5.12, 22.644], [7.598, 6.528, 22.155], [3.926, 1.432, 20.098], [2.38, 0.105, 20.573], [5.72, 0.368, 20.516], [7.595, 4.002, 22.35], [7.599, 9.251, 22.345], [2.354, 5.011, 20.458], [2.345, 6.489, 24.114], [5.876, 5.105, 20.515], [2.34, 1.234, 24.098], [0.594, 4.003, 22.355], [5.848, 6.486, 24.108], [7.351, 9.413, 16.481], [0.925, 10.189, 18.378], [4.09, 3.999, 22.345], [7.593, 2.53, 23.737], [9.342, 3.679, 24.17], [4.66, 8.882, 18.079], [6.51, 9.74, 18.355], [0.591, 6.531, 22.16], [2.421, 0.964, 17.085], [6.457, 10.325, 14.815], [5.702, 9.668, 11.02], [3.056, 9.27, 14.697], [5.257, 6.183, 15.503], [0.949, 4.582, 15.577], [1.706, 1.84, 11.418], [4.057, 7.405, 19.139], [5.81, 8.064, 16.586], [4.631, 3.142, 19.222], [3.072, 6.351, 15.685], [3.425, 0.474, 14.418], [9.633, 3.8, 14.443], [6.509, 9.143, 13.011], [9.376, 6.795, 12.442], [1.698, 5.754, 16.632], [5.441, 1.867, 14.725], [-0.235, 2.397, 18.608], [3.961, 0.277, 18.434], [7.674, 5.334, 18.41], [10.285, 10.403, 14.02], [9.517, 4.555, 20.472], [9.004, 5.97, 14.923]]}, "run_times": ["melt and quench of 2 cells with the learned potential PET-MAD, 64 runs (167 atoms): 3,238 to 5,527 s each on 4 vCPUs (AMD EPYC, Intel Xeon).", "r²SCAN relaxation, 128 runs (167 atoms): 131 to 953 s each on 16 vCPUs (AMD EPYC, Intel Xeon).", "HSE06 single point, 4 runs (167 atoms): 482 to 805 s each on 16 vCPUs (AMD EPYC, Intel Xeon)."]}